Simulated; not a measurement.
{"formula": "Ir2PdZn6", "space_group": "P-31m", "property": "Bader charges", "method": {"name": "r²SCAN, with Bader's analysis of the density", "program": "our DFT code", "known_error": "In our tests on over 100 crystals, our DFT code's and VASP's mean charges of an element differed by 0.01 e in the median, and by about 0.3 e at most, in perchlorates, where our DFT code's match a calculation with all the electrons."}, "notes": ["A Bader charge is not an oxidation state: in a salt it's usually smaller, and in an alloy it also counts how the atoms share the space.", "Our own script averages the atoms' charges, and gives any maximum of the density on a bond between two like atoms of a non-metal or metalloid to those atoms.", "Electrons between the atoms, as in an electride, count as an atom's unless the density has a maximum there.", "The values leave out spin–orbit coupling."], "values": {"mean_charges_e": {"Ir": -0.84, "Pd": -0.52, "Zn": 0.37}, "mean_basin_volumes_Å3": {"Ir": 19.1, "Pd": 17.1, "Zn": 11.3}}, "structure": {"cell": {"a": 7.161, "c": 2.77}, "sites": [["Ir", "2c", "1/3", "2/3", 0], ["Pd", "1a", 0, 0, 0], ["Zn", "6k", 0.335, 0, 0.4401]], "relaxed_in": "r²SCAN", "starting_structure": "a calculated one from the Alexandria database"}, "ground_state": {"method": "r²SCAN", "program": "our DFT code", "energy_above_hull_meV_per_atom": 82, "magnetic_order": "none"}, "run_times": {"this_property": ["Our DFT code, r²SCAN single point with Bader charges (9 atoms, 882 k-points): 33 s on 4 vCPUs (Intel Xeon)."]}}